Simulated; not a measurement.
{"formula": "HfMnGe", "space_group": "P-62m", "property": "magnetocrystalline anisotropy and orbital moments", "method": {"name": "r²SCAN with spin–orbit coupling, in the projected form, by second variation, summed by tetrahedra, without the spins' canting", "program": "dft", "known_error": "On 20 ferromagnetic metals in our tests, given their measured structures and orders, it had the measured easy direction for 16 and the anisotropy constant within a factor of two for 10, but another order can reverse its sign. r²SCAN has no unique form for spins that can tilt. On 60 random magnets with small cells, in the DFT code but with smearing, older PAW data and coarser k-meshes, the spin–orbit part in its multicollinear form, which we trust less, differed from the projected form's by a median of 21%, and had the other sign for 6."}, "notes": ["With so heavy an element, second variation can be a third off a self-consistent result.", "The anisotropy is for 0 K, and includes the dipolar energy. We haven't tested the orbital moments against measurements.", "An element's sites are numbered as they come in the structure.", "The remaining notes are on the crystal's structure and ground state.", "r²SCAN can give a metal moments that are too large, or that the real one lacks, and can choose the wrong order.", "r²SCAN's large moments on Mn made several metals' volumes over 5% too large in our tests."], "structure": {"cell": {"a": 6.756, "c": 3.771}, "sites": [["Hf", "3f", 0.4121, 0, 0], ["Mn", "3g", 0.7521, 0, 0.5], ["Ge", "1a", 0, 0, 0], ["Ge", "2d", "1/3", "2/3", 0.5]], "relaxed_in": "r²SCAN", "starting_structure": "a calculated one from the Materials Project"}, "values": {"anisotropy_constant_MJ_per_m3": -3.16, "anisotropy_energy_meV_per_magnetic_atom": -0.98, "easy_plane_at_right_angles_to": "c", "direction_is_clear_of_the_k_point_error": true, "field_that_turns_it_out_of_the_plane_T": 12, "spin_magnetisation_T": 0.67, "orbital_moments_μB": {"spins along c": {"Hf": -0.042, "Mn": 0.022, "Ge1": 0.003}, "spins along a": {"Hf": -0.04, "Mn": 0.021, "Ge1": -0.007}}}, "ground_state": {"method": "r²SCAN", "program": "dft", "energy_above_hull_meV_per_atom": 0, "magnetic_order": "ferromagnetic"}, "notes_on_the_results": {"notes": ["Spin–orbit coupling is added to the collinear state by second variation. In r²SCAN the spin moments within atomic spheres are Hf −0.30, Mn 3.36, Ge1 −0.07 μB. The magnetic atoms are taken to be those of Mn.", "The spins lie in the plane at right angles to c. Along c they cost 0.98 meV per magnetic atom more, so K = −3.16 MJ/m³, to within about 0.05 from the k-points and how they are summed.", "In meV per magnetic atom, the energy along a less that along c is made of −0.96 from spin–orbit coupling in second variation with smearing, −0.01 from removing the smearing and −0.02 from the dipolar fields between the atoms (without a sample's shape). Half the change in each element's spin–orbit energy is Hf −0.85, Mn −0.04, Ge −0.03. That splits what two elements cause together equally between them, and would add up to the first part if second order were exact.", "Orbital moments are means over a site's atoms, projected on orthogonalised (Löwdin) atomic orbitals, in second variation, and positive where parallel to the atom's spin.", "As a magnet it has no easy axis, and so no magnetic hardness.", "The dipolar part is summed over the spin density of the run without spin–orbit coupling. It leaves out each atom's field on itself, taking an atom to be all the points that lie nearest to it.", "In its projected form, r²SCAN sees the spin density only along the direction that is being tested, so a tilt of the spins away from that direction has no exchange field. Symmetry lets the spins cant when they lie along some of these directions. The projected form leaves out the energy of that canting, which can exceed the whole anisotropy, and reverse its sign.", "The finest k-mesh has 2,880 points. The directions' energies are summed on it by tetrahedra, which have no smearing but converge more slowly with the k-mesh. The density, the spin and orbital moments and the elements' shares have a Gaussian smearing of 0.1 eV. The PAW data and the cutoff, of 528 eV, are the defaults of the DFT code."]}, "run_times": {"this_property": ["r²SCAN single point (9 atoms, 360 k-points, spin-polarised): 77 s on 4 vCPUs (Intel Xeon).", "NumPy and SciPy, dipolar sum over the spin density: 11 s on 4 vCPUs (Intel Xeon).", "r²SCAN single point with force-theorem magnetic anisotropy, continued from the converged state (9 atoms, 360 k-points, 2,880-point k-mesh for the non-self-consistent bands, spin-polarised): 12 min on 4 vCPUs (Intel Xeon).", "Together these used 53 vCPU-minutes."]}}